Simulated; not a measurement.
{"subject": "Segregation of Si in place of Ti to the coincidence interface of C54 TiSi2(001) with Ru(0001)", "series": ["Guests in place of Ti at the coincidence interface of C54 TiSi2(001) with Ru(0001), in which the guest changes", "Si in place of Ti at the interfaces of TiSi2 (C54), in which the other material or the faces that meet changes"], "method": "Plane-wave PAW r²SCAN, at a cutoff of 450 eV, with no spin–orbit coupling, zero-point energy or entropy. The periodic cell has 132 sites and one guest for every 0.79 nm² of the interface, 9.5 Å from its images. Its size is fixed, and its second interface, whose atoms are held, is 14.9 Å away across the TiSi2. The learned potential PET-MAD proposed forms at the interface from 24 starts. r²SCAN relaxed 2 of those forms, mostly the likeliest to be lowest. The perfect crystal, in a cell of 96 sites, was searched likewise. A guest beside a vacancy wasn't tried, and a large one may lie lower there. Nor was it tried on the sites of the Ru or inside that, where it may lie lower. Relaxations ran to 0.015 eV/Å, looser than the program's default, on 6 k-points with a Gaussian smearing of 0.25 eV. Each energy is a single point on 31 k-points, at a smearing of 0.15 eV, with a search for lower electronic states, extrapolated to no smearing. In those the program solves a few k-points and interpolates to the rest, which isn't its default, and the search's trials take a coarser mesh. The other cells' meshes are about as dense. The other methods are such single points on r²SCAN's lowest structures, scaled to their own volume of TiSi2: PBEsol (360 eV, lengths × 0.996) and RPBE (360 eV, lengths × 1.0114). Neighbours are an element's atoms up to 1.25 times as far as its nearest. A segregation energy is a form's energy less that of the guest's lowest form in the perfect crystal, so a negative one means that the interface binds it. Whether the guest would dissolve or precipitate isn't tested.", "known_errors": "In our tests on 6 cases at interfaces, twice the area moved the lowest segregation energy by 0.04 eV on average (8% of the mean size, and at most 0.11 eV), and the change in the work of separation by 0.07 eV on average (8% of the mean size, and at most 0.18 eV). Harder searches on other potentials found a form over 0.05 eV lower, in the bulk or at the interface, in none of 20 random cases, and on the faces in 4 of 20. None of those tests had a compound wire or SiO2. ", "lab_check": "Too few measurements could be compared to pass or fail our segregation energies at interfaces. Against the only one, a loosely measured enthalpy at Al's interface with Al₂O₃, r²SCAN bound the guest too weakly, by 57% of the measured size.", "clean_interface": {"method": "r²SCAN", "surface_cells_of_wire_and_partner": [1, 3], "angle_between_their_shortest_lattice_vectors_deg": 29.9, "wire_strain_percent": 0, "partner_principal_strains_percent": [2.0, 1.4], "wire_thickness_A": 14.9, "partner_thickness_A": 8.4, "wire_atoms_in_a_full_layer": 12, "wire_atoms_added_at_the_interface": 0, "wires_outer_layers": [{"atoms": 12, "spacing_from_the_partners_first_layer_A": 1.99}], "pairs_across_the_interface": {"Si-Ru": {"shortest_A": 2.45, "within_3.08_A": {"pairs_per_nm2": 30.5, "mean_A": 2.51}}, "Ti-Ru": {"shortest_A": 2.61, "within_3.67_A": {"pairs_per_nm2": 15.3, "mean_A": 2.63}}}, "work_of_separation_J_m2": 4.92, "work_of_parting_one_layer_within_the_wire_J_m2": 3.43, "found_by": "learned potentials' searches over translations and the number of the wire's formula units, with the lowest forms relaxed in r²SCAN. The orientation and termination were chosen, and the interface was kept sharp."}, "in_the_perfect_crystal": [{"form": "in place of Ti", "r²SCAN": {"site_without_the_guest": {"neighbours": "10 Si at a mean 2.67 Å and 4 Ti at a mean 3.19 Å", "Voronoi_volume_A3": 14.0}, "guest_off_that_site_A": 0.52, "guest_to_neighbours_A": {"Si": [2.46, 2.5, 2.51, 2.65, 2.67, 2.7, 2.74], "Ti": [2.82, 2.86]}, "guest_Voronoi_volume_A3": 14.7, "largest_move_of_the_host_A": 0.25, "guest_Bader_charge_e": -0.05}}], "at_the_interface": [{"form": "in place of Ti, 1.1 Å from the plane (the tightest site)", "such_places_per_nm2": 5.09, "r²SCAN": {"site_without_the_guest": {"neighbours": "8 Si at a mean 2.70 Å, 3 Ru at a mean 2.63 Å and 2 Ti at a mean 3.14 Å", "Voronoi_volume_A3": 13.8}, "guest_to_neighbours_A": {"Si": [2.5, 2.52, 2.65, 2.68, 2.93, 2.93, 3.04, 3.06], "Ru": [2.5, 2.5, 2.63], "Ti": [2.87, 3.33]}, "guest_Voronoi_volume_A3": 14.0, "largest_move_of_the_host_A": 0.2, "guest_Bader_charge_e": 0.23, "segregation_energy_eV": -2.65}}, {"form": "in place of Ti, 3.1 Å from the plane (the roomiest site)", "such_places_per_nm2": 5.09, "r²SCAN": {"site_without_the_guest": {"neighbours": "10 Si at a mean 2.68 Å and 4 Ti at a mean 3.18 Å", "Voronoi_volume_A3": 14.2}, "guest_off_that_site_A": 0.61, "guest_to_neighbours_A": {"Si": [2.46, 2.52, 2.52, 2.6, 2.71, 2.77, 2.88], "Ti": [2.66, 2.8]}, "guest_Voronoi_volume_A3": 14.9, "largest_move_of_the_host_A": 0.28, "guest_Bader_charge_e": -0.15, "segregation_energy_eV": -0.61}}], "lowest_form": {"segregation_energy_eV": {"r²SCAN": -2.65, "PBEsol": -2.47, "RPBE": -2.42}, "agreement": "The methods agree on the sign. In r²SCAN, PBEsol and RPBE the interface binds the guest. They span 0.23 eV, or 9% of the largest."}, "cohesion": {"method": "The cell is parted between its two materials by 13 Å of vacuum, with a dipole correction, and relaxed. The change in the work of separation is the guest's energy on the faces less that in its lowest form at the interface (Rice and Wang's measure), so a positive one strengthens it and a negative one embrittles it. This is ideal brittle parting, with no plasticity, and it matters only as far as the guest gathers there. r²SCAN relaxed 2 of the potential's forms on the faces. The two materials stay joined at the cell's second interface.", "lab_check": "This sort missed its lab check, of the sign of a guest's effect on adhesion. With the guest in the lowest form that counted on either face, r²SCAN (in some cases r²SCAN+rVV10) had the right sign in 12 of 13 cases where it lowers a measured adhesion, and in 6 of 11 where it raises one (3 of 11 before we found values on oxides' faces unsound, and stopped counting them). With the guest kept on the wire's face those were 9 of 13 and 9 of 11. Most of the measurements are loose, and a bare face can be far more reactive than a real one.", "with_the_guest_on_the_face_of_the_wire": {"form": "in place of Ti, 0.4 Å beneath the outermost plane of the face of TiSi2, though open to the vacuum", "r²SCAN": {"site_without_the_guest": {"neighbours": "8 Si at a mean 2.70 Å and 2 Ti at a mean 3.18 Å"}, "guest_off_that_site_A": 0.34, "guest_to_neighbours_A": {"Si": [2.38, 2.38], "Ti": [2.93, 2.94]}, "largest_move_of_the_host_A": 0.49, "guest_Bader_charge_e": -0.21, "change_in_work_function_eV": 0.29, "segregation_energy_eV": -3.43}, "change_in_work_of_separation_eV_per_guest": {"r²SCAN": -0.78, "PBEsol": -0.68, "RPBE": -0.73}, "at_this_coverage": {"r²SCAN": {"J_m2": -0.16, "percent_of_the_clean_work": -3.2}}, "agreement": "The methods agree on the sign. In r²SCAN, PBEsol and RPBE it lowers the work of this parting, which isn't the easiest. They span 0.10 eV, or 13% of the largest."}, "with_the_guest_on_the_face_of_the_other_material": {"form": "1.6 Å beyond the outermost plane of the face of Ru, with one Ti site left empty on the other face", "r²SCAN": {"site_without_the_guest": {"neighbours": "8 Si at a mean 2.70 Å and 2 Ti at a mean 3.18 Å"}, "guest_to_neighbours_A": {"Ru": [2.34, 2.34, 2.34]}, "largest_move_of_the_host_A": 0.37, "guest_Bader_charge_e": 0.54, "change_in_work_function_eV": 0.06, "segregation_energy_eV": -4.35}, "change_in_work_of_separation_eV_per_guest": {"r²SCAN": -1.71, "PBEsol": -1.41, "RPBE": -1.49}, "at_this_coverage": {"r²SCAN": {"J_m2": -0.35, "percent_of_the_clean_work": -7.1}}, "agreement": "The methods agree on the sign. In r²SCAN, PBEsol and RPBE it lowers the work of separation of the interface. They span 0.30 eV, or 18% of the largest."}, "notes_on_the_results": {"doubts": ["The clean TiSi2 parts more easily within itself, so this isn't where the joint would break, and its own atoms may also gain by staying on the other face."]}}, "structure": {"about": "The lowest form at the interface, relaxed in r²SCAN, in Å, from the guest outwards. The interface is normal to z.", "cell": [[9.515, 0.0, 0.0], [4.715, 8.265, 0.0], [-1.969, -2.081, 23.231]], "atoms": "Si 0.00 0.00 0.00; Si 0.27 -1.45 -2.02; Ru -0.63 -1.42 1.96; Ru -0.63 1.35 2.01; Si 0.37 1.49 -1.99; Ru 1.71 -0.02 1.99; Si -2.25 1.39 0.22; Si -2.29 -1.38 0.22; Ti -2.08 0.02 -1.99; Si 0.19 2.91 0.27; Si 0.26 -2.91 0.26; Si 2.68 -1.42 0.23; Si 2.70 1.43 0.23; Ti 2.69 0.03 -1.97; Ru -3.03 -0.04 2.20; Ru 1.74 2.73 2.13; Si -2.01 -2.66 -2.01; Ru 1.78 -2.80 2.15; Si -2.11 2.73 -2.02; Ru 0.16 -0.04 4.20; Si -0.82 -0.62 -4.14; Si 2.64 2.74 -2.02; Si 2.72 -2.68 -2.02; Si 1.45 0.69 -4.14; Ti -4.56 0.03 0.04; Ti 0.28 4.14 -1.98; Ru -3.04 2.73 2.15; Ti -2.14 -4.10 0.06; Ru -3.01 -2.80 2.18; Ti -0.89 2.09 -4.14; Ru -0.63 -4.19 2.23; Ti 1.51 -2.03 -4.16; Ru 4.15 1.34 2.19; Ru -2.21 1.34 4.27; Ru -2.19 -1.41 4.27; Ru 0.14 2.70 4.27; Ru 0.16 -2.78 4.27; Ru 2.51 1.31 4.25; Si -4.48 -1.39 -2.04; Ru 2.53 -1.38 4.25; Si -4.52 -2.78 0.23; Si -3.29 0.70 -4.15; Si -0.90 -3.44 -4.14; Ti -3.24 -2.03 -4.16; Si 1.52 3.52 -4.15; Si 5.08 1.44 -2.03; Si 4.94 2.79 0.23; Si 3.91 -0.62 -4.15; Ru -5.36 -1.41 2.16; Ti 3.86 2.10 -4.15; Ru -4.60 -0.04 4.28; Ru -2.21 -4.17 4.28; Si -0.92 0.71 -6.29; Ru -0.63 1.32 6.33; Si 1.54 -0.64 -6.29; Ru -0.61 -1.41 6.33; Ru 1.72 -0.04 6.36; Ti -0.87 -2.03 -6.28; Ti 1.49 2.10 -6.28; Ti 5.05 4.17 -1.98; Ru -4.59 -2.79 4.31; Ru -3.02 -0.04 6.37; Ru 4.91 2.72 4.31; Si -3.23 -0.63 -6.29; Ru 1.73 2.71 6.34; Ru 1.76 -2.79 6.34; Ru -5.39 -4.15 2.24; Si -0.87 3.50 -6.28; Si 1.48 -3.42 -6.29; Ti -3.27 2.10 -6.28; Si 3.84 0.71 -6.29; Ru -3.02 2.71 6.35; Ru -2.99 -2.79 6.35; Ru -0.62 -4.17 6.37; Ru 4.11 1.33 6.35; Si -5.65 -3.44 -4.15; Si -3.28 -3.42 -6.29; Ti -6.89 -4.12 0.04; Si 3.89 3.50 -6.29; Si 6.28 3.51 -4.16; Ti 0.31 0.05 -8.42; Ru -5.39 -1.41 6.35; Ru 0.17 -0.04 8.52; Ti -5.63 -2.03 -6.29; Si -2.03 1.44 -8.42; Si -2.10 -1.35 -8.43; Ru -2.24 1.33 8.44; Si 0.37 -2.69 -8.42; Si 0.26 2.78 -8.43; Ru -2.21 -1.41 8.49; Ru 0.16 -2.81 8.44; Ru 2.52 1.33 8.44; Ru 0.14 2.72 8.49; Si 2.65 -1.35 -8.43; Si 2.72 1.44 -8.42; Ru 2.54 -1.41 8.49; Ru -6.97 -4.17 4.28; Ru -5.38 -4.19 6.37; Ti -4.45 0.05 -8.42; Ti -2.09 4.18 -8.42; Ru -4.59 -0.04 8.52; Ru -2.19 -4.17 8.52; Ti 2.67 4.18 -8.42; Si -4.39 -2.69 -8.42; Ru -4.60 -2.81 8.44; Ru 4.90 2.72 8.49; Si 5.01 2.78 -8.43; Si -0.58 1.40 10.42; Si -0.53 -1.43 10.42; Si 0.26 -1.33 -10.54; Si 0.34 1.43 -10.55; Ti 1.84 -0.03 10.59; Ti -2.08 0.05 -10.59; Si 1.83 2.70 10.42; Si 1.82 -2.73 10.42; Ti 2.68 0.05 -10.59; Ti -2.91 -0.03 10.59; Si -2.01 -2.70 -10.56; Si -2.14 2.80 -10.55; Si -2.93 2.70 10.42; Si -2.94 -2.73 10.42; Si 2.61 2.80 -10.55; Si 2.74 -2.70 -10.56; Si 4.17 1.40 10.42; Ti 0.28 4.19 -10.59; Ti -0.51 -4.16 10.59; Si -4.50 -1.33 -10.54; Ru -6.95 -4.17 8.52; Si -5.29 -1.43 10.42; Si 5.10 1.43 -10.56; Ti 5.04 4.19 -10.59; Ti -5.27 -4.16 10.59"}, "run_times": ["relaxations with the learned potential PET-MAD, which propose the guest's sites, 3 runs (96 to 132 atoms): 74 to 126 s each on 16 vCPUs (AMD EPYC).", "r²SCAN relaxation, 11 runs (96 to 132 atoms): 79 to 2,252 s each on 8 vCPUs (AMD EPYC, Intel Xeon).", "r²SCAN single point, with a search for lower electronic states, in the DFT code, 2 runs (96 atoms): 292 to 330 s each on 8 vCPUs (AMD EPYC).", "PBEsol stresses of the perfect crystal, for its lattice, in the DFT code (6 atoms): 76 s on 16 vCPUs (AMD EPYC).", "PBEsol single point, with a search for lower electronic states, in the DFT code, 2 runs (96 atoms): 130 to 216 s each on 8 vCPUs (AMD EPYC).", "RPBE stresses of the perfect crystal, for its lattice, in the DFT code (6 atoms): 59 s on 16 vCPUs (AMD EPYC).", "RPBE single point, with a search for lower electronic states, in the DFT code, 2 runs (96 atoms): 120 to 179 s each on 8 vCPUs (AMD EPYC).", "r²SCAN single point, with a search for lower electronic states, in the DFT code, 4 runs (132 atoms): 570 to 1,003 s each on 16 vCPUs (AMD EPYC, Intel Xeon).", "PBEsol single point, with a search for lower electronic states, in the DFT code, 3 runs (132 atoms): 18 to 25 s each on one H200.", "RPBE single point, with a search for lower electronic states, in the DFT code, 2 runs (132 atoms): 16 to 22 s each on one H200.", "RPBE single point, with a search for lower electronic states, in the DFT code, 3 runs (132 atoms): 291 to 710 s each on 16 vCPUs (AMD EPYC, AMD EPYC 9755, Intel Xeon).", "r²SCAN single point, with a search for lower electronic states, in the DFT code (132 atoms): 56 s on one H200.", "r²SCAN single point, with a search for lower electronic states, in the DFT code, in which at least one calculation stopped for want of memory (132 atoms): 1,413 s on 16 vCPUs (AMD EPYC).", "r²SCAN single point, with a search for lower electronic states, in the DFT code (132 atoms): 1,747 s on 32 vCPUs (Intel Xeon).", "PBEsol single point, with a search for lower electronic states, in the DFT code, 2 runs (132 atoms): 498 to 1,136 s each on 16 vCPUs (Intel Xeon)."]}